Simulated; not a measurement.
{"formula": "SrLaAuSn", "space_group": "F-43m", "property": "relaxed structure and formation energy", "method": {"name": "r²SCAN", "program": "dft", "known_error": "On alloys and other crystals with few anions or none in our tests, it missed measured formation enthalpies by 0.05 eV per atom and volumes by 1.5% on average. Its competing phases and elements may have used any of our builds. Put on one zero, their energies agreed within 0.13 meV per atom in nine of ten, but about one magnetic run in fifty ended in another state."}, "notes": ["A learned potential took the relaxation's first steps, and DFT finished it. No distortion of lower symmetry was looked for, except any that an order of spins or orbitals brings, so the crystal may be unstable against one.", "The values with spin–orbit coupling rest on a further run, with no atom moved. All the others leave it out.", "The hull is built from a list of measured and predicted phases of these elements, in the same method. Most of those were relaxed by a learned potential and then loosely by DFT, which in a few left the potential's cell as it was.", "In our tests the cohesive energies of 22 transition metals missed by 0.4 eV per atom on average, and a compound carries its elements' errors in proportion.", "Our list of phases has no other structure of this formula, so none was compared."], "caution": "Some of these results are doubtful; see the notes after them.", "values": {"formation_energy_eV_per_atom": -0.827, "energy_above_hull_meV_per_atom": 51, "cohesive_energy_eV_per_atom": 3.93, "band_gap_eV": 0.0, "states_at_fermi_level_per_eV_per_atom": 0.04, "unenhanced_sommerfeld_coefficient_mJ_per_K2_per_mol_of_atoms": 0.1, "density_g_per_cm3": 7.53, "volume_Å3_per_atom": 29.88, "magnetic_order": "none", "formation_energy_with_spin_orbit_eV_per_atom": -0.819, "band_gap_with_spin_orbit_eV": 0.0, "states_at_fermi_level_with_spin_orbit_per_eV_per_atom": 0.06, "dimensions_of_bonding": 3, "is_polar": false, "nearest_neighbours_Å": {"La–Au": 3.39, "Sr–Au": 3.39, "Sr–Sn": 3.39}, "neighbours": {"Sr": "4 Au at 3.39 Å, 4 Sn at 3.39 Å and 6 La at 3.91 Å", "La": "4 Au at 3.39 Å, 4 Sn at 3.39 Å and 6 Sr at 3.91 Å", "Au": "4 Sr at 3.39 Å and 4 La at 3.39 Å", "Sn": "4 Sr at 3.39 Å and 4 La at 3.39 Å"}, "shortest_distances_of_other_pairs_Å": {"Au–Sn": 3.91}, "lowest_mixture_of_other_formulas": [{"formula": "SrAu", "space_group": "P2_1/m", "share_of_atoms": 0.389, "formation_energy_eV_per_atom": -0.822, "structure_is_from": "the Materials Project"}, {"formula": "Sr2La3Sn4", "space_group": "P2_1/c", "share_of_atoms": 0.25, "formation_energy_eV_per_atom": -0.871, "structure_is_by_analogy": true}, {"formula": "La4Sn3", "space_group": "I-43d", "share_of_atoms": 0.194, "formation_energy_eV_per_atom": -0.931, "structure_is_by_analogy": true}, {"formula": "LaAuSn", "space_group": "P6_3mc", "share_of_atoms": 0.167, "formation_energy_eV_per_atom": -0.956, "structure_is_from": "the Materials Project"}], "energy_above_that_mixture_meV_per_atom": 51}, "structure": {"cell": {"a": 7.819}, "sites": [["Sr", "4a", 0, 0, 0], ["La", "4b", 0.5, 0.5, 0.5], ["Au", "4c", 0.25, 0.25, 0.25], ["Sn", "4d", 0.75, 0.75, 0.75]], "relaxed_in": "r²SCAN", "before_relaxation": {"source": "a calculated one from the Alexandria database", "space_group": "F-43m", "cell": {"a": 7.831}, "sites": [["Sr", "4a", 0, 0, 0], ["La", "4b", 0.5, 0.5, 0.5], ["Au", "4c", 0.25, 0.25, 0.25], ["Sn", "4d", 0.75, 0.75, 0.75]]}}, "notes_on_the_results": {"notes": ["The states at the Fermi level are averaged over about 0.1 eV. Its bands overlap so little that this average may be what gives it most of them, so they and the Sommerfeld coefficient are only rough.", "The formation energy is relative to fcc Sr (ferromagnetic in r²SCAN, unlike the real metal; the moments lower that metal by about 8 meV per Sr atom), double hcp La, fcc Au and grey Sn.", "No moments survive from a start with parallel spins.", "Any gap is under 0.05 eV, as the valence and conduction bands touch or nearly do. They are at most 0.04 eV apart.", "With spin–orbit coupling any gap is at most 0.02 eV.", "Its bands, in r²SCAN, touch or overlap only slightly, and that functional can close a real gap."]}, "run_times": {"relaxation_and_ground_state": ["The learned potential PET-MAD, first guess at the structure, which DFT may not use (4 atoms): 14 s on 4 vCPUs (AMD EPYC).", "r²SCAN single point, 5 runs (4 atoms): from 6 s (7×7×7 k-mesh) to 8 s (8×8×8 k-mesh) on 4 vCPUs (AMD EPYC), summing to 34 s.", "r²SCAN relaxation (4 atoms, 6×6×6 k-mesh, 3 steps): 8 s on 4 vCPUs (AMD EPYC).", "r²SCAN single point with band energies, 6 runs (4 atoms, 6×6×6 k-mesh): from 7 s (bands at 21 k-points) to 15 s (bands at 235 k-points) on 4 vCPUs (AMD EPYC), summing to 62 s.", "r²SCAN single point with density of states (4 atoms, 11×11×11 k-mesh): 16 s on 4 vCPUs (AMD EPYC).", "r²SCAN+SOC single point with density of states (4 atoms, 11×11×11 k-mesh): 33 s on 16 vCPUs (AMD EPYC).", "r²SCAN+SOC single point with band energies (4 atoms, 11×11×11 k-mesh, bands at 11 k-points): 9 s on 16 vCPUs (AMD EPYC).", "Together these used 20 vCPU-minutes."]}}